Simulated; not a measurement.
{"formula": "CaGa2Se2S2", "space_group": "Cccm", "property": "lattice thermal conductivity", "of": {"temperature_K": 300}, "method": {"name": "the phonons' Boltzmann equation with three-phonon, four-phonon and isotope scattering, and wave-like tunnelling between branches, on forces from r²SCAN", "program": "The DFT code, phono3py 4.13 and FourPhonon 1.3, with our own scripts for the force constants", "known_error": "In our test of r²SCAN near 300 K on 44 crystals that are bonded in three dimensions, it lay typically 13% above single crystals' measured values and 50% above polycrystals', and one in ten was off by a factor of 2."}, "notes": ["Se and S are ordered here on sites with like surroundings, over which a real sample may mix them at random. The conductivity is the ordered model's. Scattering by disorder is left out, so the disordered alloy's may be several times lower, above all where it mixes unlike masses.", "The conductivity is a mean over directions, for the perfect lattice as it is at 0 K, whether or not that survives to this temperature.", "The force constants were fitted to the forces in 100 randomly displaced supercells, with Born charges found by perturbation theory with r²SCAN.", "The strongest bonds set the cubic forces' share, which says little of a loosely held atom.", "The carriers' medians are weighted by the heat that each mode carries, and that of the free path needn't be the product of the other two. These medians follow whichever modes still carry the heat, so more scattering can raise them.", "The carriers' speed along a direction is only its part that way, and the figures that name no direction are of the mean.", "Branches are counted from the lowest at each wavevector.", "The phonons' mesh has 550 wavevectors, and a listed mode's share of the heat is that of all its equivalent wavevectors together. The modes nearest Γ also stand for the longer waves that the mesh misses, so their shares, and those of the lowest frequencies, depend on the mesh. The four-phonon rates are sampled at random, so the lifetime and share of a mode that is scattered mostly that way can be far off.", "Tunnelling between branches is in the conductivity, and is left out of the shares of the heat and of the medians.", "Wavevectors q are in the reciprocal axes of the conventional cell.", "The remaining notes are on the crystal's structure and ground state.", "The gap in r²SCAN is typically 20 to 30% too narrow, by our tests."], "structure": {"cell": {"a": 6.151, "b": 10.513, "c": 10.366}, "sites": [["Ca", "4a", 0, 0, 0.25], ["Ga", "8l", 0.0088, 0.2627, 0], ["Se", "8l", 0.2326, 0.9226, 0], ["S", "8k", 0.25, 0.25, 0.168]], "relaxed_in": "r²SCAN", "starting_structure": "a calculated one, made by putting other elements into a structure from the Materials Project or the Crystallography Open Database and relaxing it with the learned potential PET-OMat"}, "values": {"conductivity_W_per_m_K": 1.5, "conductivity_by_axis_W_per_m_K": {"a": 2.5, "b": 1.1, "c": 0.89}, "isotopically_pure_conductivity_W_per_m_K": 1.5, "conductivity_in_100_nm_grains_W_per_m_K": 1.3, "conductivity_by_axis_within_one_100_nm_grain_W_per_m_K": {"a": 2.2, "b": 0.94, "c": 0.74}, "frequency_below_which_heat_is_carried_in_100_nm_grains_cm-1": {"50%": 63, "90%": 257}, "percent_of_heat_by_the_lowest_three_branches_in_100_nm_grains": 41, "lattice_thermal_diffusivity_mm2_per_s": 0.93, "isochoric_heat_capacity_MJ_per_m3_K": 1.6, "heat_carriers": {"median_free_path_nm": 6.6, "median_speed_km_per_s": 2.2, "median_lifetime_ps": 3.0, "percent_of_heat_capacity_that_carries_half_the_heat": 2.4}, "heat_carriers_along_the_best_direction": {"median_speed_km_per_s": 1.9, "median_lifetime_ps": 2.6, "percent_of_heat_capacity_that_carries_half_the_heat": 2.2}, "heat_carriers_along_the_worst_direction": {"median_speed_km_per_s": 1.9, "median_lifetime_ps": 4.9, "percent_of_heat_capacity_that_carries_half_the_heat": 0.32}, "frequency_below_which_heat_is_carried_cm-1": {"50%": 55, "90%": 247}, "percent_of_heat_by_frequency_cm-1": {"0 to 50": 44, "50 to 100": 25, "100 to 150": 13, "150 to 200": 4, "200 to 250": 5, "250 to 300": 4, "300 to 350": 4, "over 350": 1}, "percent_of_heat_by_branch": {"1": 13, "2": 19, "3": 16, "4": 7, "5": 5, "6": 2, "7 to 42": 38}, "modes_that_carry_the_most_heat": [{"branch": 3, "at": "q = (1/11, 0, 0)", "equivalent_wavevectors": 2, "frequency_cm-1": 27, "speed_km_per_s": 5.3, "lifetime_ps": 36, "percent_of_heat": 5.0}, {"branch": 2, "at": "q = (1/11, 0, 1/5)", "equivalent_wavevectors": 4, "frequency_cm-1": 24, "speed_km_per_s": 2.9, "lifetime_ps": 29, "percent_of_heat": 2.8}, {"branch": 2, "at": "q = (1/11, 1/5, 0)", "equivalent_wavevectors": 4, "frequency_cm-1": 22, "speed_km_per_s": 2.7, "lifetime_ps": 28, "percent_of_heat": 2.3}, {"branch": 3, "at": "q = (0, 0, 1/5)", "equivalent_wavevectors": 2, "frequency_cm-1": 27, "speed_km_per_s": 4.0, "lifetime_ps": 18, "percent_of_heat": 2.1}, {"branch": 2, "at": "q = (1/11, 1/5, 1/5)", "equivalent_wavevectors": 8, "frequency_cm-1": 26, "speed_km_per_s": 2.8, "lifetime_ps": 10.0, "percent_of_heat": 1.6}, {"branch": 3, "at": "q = (0, 1/5, 0)", "equivalent_wavevectors": 2, "frequency_cm-1": 25, "speed_km_per_s": 3.8, "lifetime_ps": 14, "percent_of_heat": 1.4}, {"branch": 1, "at": "q = (1/11, 1/5, 1/5)", "equivalent_wavevectors": 8, "frequency_cm-1": 24, "speed_km_per_s": 2.5, "lifetime_ps": 9.4, "percent_of_heat": 1.2}, {"branch": 1, "at": "q = (1/11, 0, 0)", "equivalent_wavevectors": 2, "frequency_cm-1": 10, "speed_km_per_s": 2.1, "lifetime_ps": 53, "percent_of_heat": 1.2}], "heat_capacity_weighted_anharmonic_linewidth_percent_of_frequency": 3.6, "cubic_forces_at_classical_thermal_displacements_percent_of_harmonic": 17, "four_phonon_percent_of_heat_carrying_phonons_scattering": 19, "tunnelling_percent_of_conductivity": 12}, "ground_state": {"method": "r²SCAN", "program": "dft", "energy_above_hull_meV_per_atom": 27, "magnetic_order": "none"}, "notes_on_the_results": {"notes": ["The conductivity would be 24% higher without four-phonon scattering, and 1% lower in the relaxation-time approximation.", "Our own correction for the longest sound waves, which phono3py's mesh samples poorly, gives 8% of the conductivity.", "The grains' walls are taken to scatter every phonon. The conductivity in grains includes 0.18 W/(m K) of tunnelling, which was calculated again with the walls' scattering added to the modes' widths. The values by axis within one grain include tunnelling.", "Tunnelling isn't calculated again for the mean values without four-phonon scattering and with one isotope of each element, but is held at 0.18 W/(m K).", "By the fitted force constants, the lowest optical mode at Γ is 30 cm⁻¹, moving the atoms mostly along b, with 42% of its kinetic energy on Se, 36% on Ga and 15% on S; and the lowest mode of the waves that double the cell, at q = (0, 0, 1/2), is 17 cm⁻¹, moving the atoms mostly along b, with 40% of its kinetic energy on Se, 34% on Ga, 15% on S and 11% on Ca. Under 40 cm⁻¹ the fit can be off by tens of cm⁻¹, and can hide a weak instability. A mode can be low because its atoms are heavy, so these shares needn't show which atom is held most loosely.", "A separate calculation of its harmonic spectrum, by frozen waves, found no imaginary mode at its own wavevectors."]}, "run_times": {"this_property": ["Drawing of randomly displaced supercells: 2 s on 4 vCPUs (AMD EPYC).", "r²SCAN single point, 102 runs: from 9 s (42 atoms, 12 k-points) to 36 s (70 atoms, 12 k-points) on 16 vCPUs (AMD EPYC), summing to 28 min.", "r²SCAN single point, 2 runs (42 atoms, 6 k-points): 28 to 33 s each on 4 vCPUs (AMD EPYC).", "r²SCAN DFPT permittivity and Born charges with their ground state (14 atoms, 48 k-points, further k-points of its own for the field's response): 23 s on 16 vCPUs (AMD EPYC).", "phono3py and FourPhonon, phonon Boltzmann transport with three-phonon scattering and randomly sampled four-phonon processes, after a fit of force constants to given forces (14 atoms, 550 three-phonon q-points): 3.7 min on 16 vCPUs (AMD EPYC).", "Together these used 8.7 vCPU-hours."]}}